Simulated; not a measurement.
{"formula": "SrY5In6", "space_group": "Immm", "property": "plasma frequency and Fermi velocity", "method": {"name": "r²SCAN", "program": "The DFT code and BoltzTraP2 26.3.1", "known_error": "In our tests on 28 metals, its plasma frequencies missed the measured ones by 13% in the median and were mostly too high, most of all in the magnets Fe and FeSn, at 1.7 and 2.6 times the measured."}, "notes": ["BoltzTraP2 interpolated the bands from 290 irreducible k-points. The sums over the Fermi surface are at 300 K, without spin–orbit coupling. The plasma frequency is Drude's, unscreened. All electrons are taken to have one mean free path λ, which isn't calculated. Correlations that make electrons heavier are left out."], "values": {"plasma_frequency_eV": 3.32, "rms_fermi_velocity_1e5_m_per_s": 4.9, "resistivity_times_mean_free_path_1e-16_ohm_m2": 24.0, "lowest_plasma_frequency_eV": 3.29, "highest_plasma_frequency_eV": 3.35, "resistivity_times_mean_free_path_along_best_axis_1e-16_ohm_m2": 23.2, "resistivity_times_mean_free_path_along_worst_axis_1e-16_ohm_m2": 24.5}, "structure": {"cell": {"a": 5.377, "b": 7.572, "c": 16.126}, "sites": [["Sr", "2a", 0, 0, 0], ["Y", "2d", 0.5, 0, 0.5], ["Y", "4i", 0, 0, 0.3301], ["Y", "4j", 0.5, 0, 0.1592], ["In", "4h", 0, 0.2312, 0.5], ["In", "8l", 0, 0.2593, 0.1711]], "relaxed_in": "r²SCAN", "starting_structure": "a calculated one from the Alexandria database"}, "ground_state": {"method": "r²SCAN", "program": "dft", "energy_above_hull_meV_per_atom": 34, "magnetic_order": "none"}, "notes_on_the_results": {"notes": ["The plasma frequency is 3.35 eV along c, 3.32 along a and 3.29 along b, with a root mean square of 3.32. On their own k-mesh, these sums have 0.48 states per eV and atom at the Fermi level.", "The resistivity times λ is 23.2 × 10⁻¹⁶ Ω m² along c, 24.2 along a and 24.5 along b, with a harmonic mean of 24.0."]}, "run_times": {"this_property": ["r²SCAN single point with band energies, 5 runs (12 atoms, 144 k-points): from 12 s (bands at 48 k-points) to 52 s (bands at 320 k-points) on 16 vCPUs (AMD EPYC), summing to 2.4 min.", "BoltzTraP2, band interpolation and Boltzmann transport, 3 runs (12 atoms, 7 bands): from 4 s (48 irreducible k-points) to 6 s (290 irreducible k-points) on 4 vCPUs (AMD EPYC), summing to 14 s.", "Together these used 40 vCPU-minutes."]}}